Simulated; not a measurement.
{"formula": "HfNb3Co8", "space_group": "R3m", "property": "orbital make-up of the electronic states", "method": {"name": "r²SCAN, with Löwdin's projections of the states", "program": "our DFT code", "known_error": "In our tests on 61 crystals, our DFT code and VASP agreed within 0.05 eV on a centre and 1 point on a share nine times in ten, but another choice of orbitals often changes a share by 10 to 60% of itself, and typically moves a centre by 0.1 eV, or by 0.3 for an early metal's d and 0.7 for a metal's p."}, "notes": ["Our DFT code projects the states on free atoms' orbitals, made orthogonal by Löwdin's method, and our own script averages over energy, so counts and shares are approximate.", "A shell's centre is the mean energy of the middle 80% of its filled states, over all its element's atoms, and its marks are the means around their 10% and 90% points. Its count includes its share of the bonds, so a formally empty shell has one too.", "Energies are from the Fermi level, and states are counted down to −12 eV, or −17 for Hf 5d and Nb 4d. A shell may have gaps between its marks, so its centre is a mean and needn't be a level. Weight in a distant band can pull a mark far out, and the centre too.", "Densities of states are of both spins, and are converged to about 5%, except beside narrow peaks and in dips. Those at the Fermi level are averaged over about 0.1 eV, so beside a steep edge they take in its tail.", "The rest of the states lies in shells that aren't named, such as most elements' outer s, or in no orbital, as between the atoms. Most metals' empty p shells aren't projected on, so their neighbours' counts and shares take in part of that weight.", "These states are calculated without spin–orbit coupling, which would split Hf 5d.", "The remaining notes are on the crystal's structure and ground state.", "r²SCAN puts the magnetic metals Cr, Fe and Co too low in energy beside many of their compounds, so one that has been made can seem unstable, most of all where that element is among its competing phases.", "r²SCAN can give a metal moments that are too large, or that the real one lacks, and can choose the wrong order."], "structure": {"cell": {"a": 4.812, "c": 23.603}, "sites": [["Hf", "3a", 0, 0, 0], ["Nb", "3a", 0, 0, 0.1267], ["Nb", "3a", 0, 0, 0.4977], ["Nb", "3a", 0, 0, 0.6181], ["Co", "3a", 0, 0, 0.3116], ["Co", "3a", 0, 0, 0.8111], ["Co", "9b", 0.167, 0.833, 0.8949], ["Co", "9b", 0.1668, 0.8332, 0.3944]], "relaxed_in": "r²SCAN", "starting_structure": "a calculated one, made by putting other elements into a structure from the Materials Project or the Crystallography Open Database and relaxing it with the learned potential PET-OMat"}, "values": {"filled_shells": {"Hf 5d": {"electrons_per_atom": 3.2, "centre_eV": -2.76, "lower_mark_eV": -5.1, "upper_mark_eV": -0.5}, "Nb 4d": {"electrons_per_atom": 4.4, "centre_eV": -2.41, "lower_mark_eV": -4.9, "upper_mark_eV": -0.4}, "Co 3d": {"electrons_per_atom": 7.7, "centre_eV": -2.65, "lower_mark_eV": -4.4, "upper_mark_eV": -0.8}}, "states_at_the_fermi_level_per_eV_per_atom": 0.7, "mean_states_per_eV_per_atom_in_ranges_from_the_fermi_level": {"−1.5 to 0 eV": 1.01, "−0.3 to 0 eV": 1.0, "0 to 0.3 eV": 0.75, "0 to 1.5 eV": 1.09}, "shares_at_the_fermi_level_percent": {"Co 3d": 52, "Nb 4d": 32, "Hf 5d": 7, "the rest": 9}, "states_at_the_fermi_level_per_eV_per_atom_of_its_element": {"Hf 5d": 0.56, "Nb 4d": 0.89, "Co 3d": 0.55}}, "ground_state": {"method": "r²SCAN", "program": "our DFT code", "energy_above_hull_meV_per_atom": 42, "magnetic_order": "ferromagnetic"}, "notes_on_the_results": {"notes": ["Within 1.5 eV of the Fermi level the density of states, per eV and atom and averaged over about 0.1 eV, is highest (1.60) at +0.45 eV. It stays above half of that from +0.18 to +1.28 eV. Within 1.5 eV of the Fermi level it is lowest (0.65) at −0.95 eV."]}, "run_times": {"this_property": ["Our DFT code, r²SCAN single point with density of states (12 atoms, 9×9×9 k-mesh, 16×16×16 k-mesh for the density of states, spin-polarised): 3.4 min on 16 vCPUs (AMD EPYC)."]}}